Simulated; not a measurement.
{"formula": "ScNi2Al", "space_group": "Fm-3m", "property": "phonon spectrum", "method": {"name": "harmonic phonons by finite displacements in r²SCAN", "program": "The DFT code for the forces and phonopy 4.13 for the interpolation, with our own scripts for the force constants and sums", "known_error": "In our tests on crystals that r²SCAN makes metals without moments, the entropy at 298 K was typically 2% from the measured one and at worst 13% too low (13 crystals), the highest optical frequency at Γ, without any longitudinal shift, typically 4% and at worst 14% (14), and the zone's boundary wasn't tested."}, "notes": ["The force constants are from frozen waves at 6 distinct wavevectors, on a superlattice that is at least 12 Å across.", "The electrons are smeared by 0.15 eV, which weakens any anomaly that comes from the Fermi surface.", "The sums over the modes are given whether or not the crystal survives to each temperature, and leave out anharmonicity, thermal expansion and the electrons' part.", "The k-points can move a metal's low modes far: in our tests a denser mesh raised one by half in one metal, and made a large imaginary one real in another.", "An instability that the Fermi surface causes between the calculated wavevectors could be missed, as could a weak one to a uniform strain.", "The Debye temperature is that of a Debye spectrum with the same mean frequency, and can lie far from the usual one, which rests on the sound waves.", "The dispersion's lines are in the reciprocal axes of the conventional cell, and run from Γ up to the wave that doubles the primitive cell. A point with * is interpolated, which is least sure for the lowest branches, and can make a real mode imaginary."], "values": {"has_imaginary_modes": false, "highest_frequency_cm-1": 343, "optical_frequencies_at_gamma_cm-1": [140, 140, 140, 255, 255, 255, 316, 316, 316], "frequencies_at_zone_boundary_cm-1": {"L": [84, 84, 131, 131, 155, 169, 268, 268, 270, 280, 280, 285], "X": [115, 115, 163, 163, 175, 178, 194, 218, 218, 312, 312, 343]}, "dispersion_cm-1": {"(ζ, 0, 0)": {"ζ = 0": [0, 0, 0, 140, 140, 140, 255, 255, 255, 316, 316, 316], "ζ = 1/4*": [50, 50, 70, 137, 141, 141, 250, 250, 264, 302, 315, 315], "ζ = 1/2": [91, 91, 123, 143, 145, 145, 238, 238, 263, 294, 313, 313], "ζ = 3/4*": [111, 111, 155, 155, 159, 165, 217, 224, 224, 312, 312, 328], "ζ = 1": [115, 115, 163, 163, 175, 178, 194, 218, 218, 312, 312, 343]}, "(ζ, ζ, 0)": {"ζ = 0": [0, 0, 0, 140, 140, 140, 255, 255, 255, 316, 316, 316], "ζ = 1/4*": [31, 70, 108, 134, 142, 143, 246, 259, 260, 300, 303, 315], "ζ = 1/2": [67, 123, 131, 136, 154, 159, 226, 265, 270, 281, 288, 321], "ζ = 3/4*": [101, 123, 151, 154, 159, 172, 207, 235, 239, 303, 310, 335], "ζ = 1": [115, 115, 163, 163, 175, 178, 194, 218, 218, 312, 312, 343]}, "(ζ, ζ, ζ)": {"ζ = 0": [0, 0, 0, 140, 140, 140, 255, 255, 255, 316, 316, 316], "ζ = 1/8*": [30, 30, 76, 138, 138, 142, 254, 255, 255, 311, 312, 312], "ζ = 1/4*": [57, 57, 129, 135, 135, 152, 254, 256, 256, 300, 303, 303], "ζ = 3/8*": [77, 77, 132, 132, 147, 168, 261, 261, 262, 290, 290, 290], "ζ = 1/2": [84, 84, 131, 131, 155, 169, 268, 268, 270, 280, 280, 285]}}, "density_of_states": {"bin_width_cm-1": 20, "percent_of_modes": [0, 0, 1, 2, 5, 7, 11, 13, 9, 0, 3, 8, 9, 5, 9, 13, 4, 0]}, "mean_frequency_cm-1": 203, "mean_frequency_by_element_cm-1": {"Sc": 245, "Ni": 147, "Al": 272}, "debye_temperature_of_the_mean_frequency_K": 389, "widest_gap_cm-1": 13, "branch_groups": [{"branches": 6, "range_cm-1": [0, 181], "kinetic_energy_percent": {"Ni": 90}}, {"branches": 6, "range_cm-1": [194, 343], "kinetic_energy_percent": {"Al": 47, "Sc": 42, "Ni": 10}}], "zero_point_energy_meV_per_atom": 37.7, "vibrational_free_energy_meV_per_atom": {"50 K": 37, "100 K": 35, "200 K": 20, "298 K": -5, "600 K": -124, "1000 K": -341}, "vibrational_entropy_J_per_K_mol_atoms": {"50 K": 2.0, "100 K": 8.1, "200 K": 20.1, "298 K": 28.9, "600 K": 45.5, "1000 K": 58.1}, "isochoric_heat_capacity_J_per_K_mol_atoms": {"50 K": 4.9, "100 K": 13.3, "200 K": 20.6, "298 K": 22.8, "600 K": 24.4, "1000 K": 24.7}, "isochoric_specific_heat_at_298_K_J_per_g_K": 0.482, "mean_on_site_force_constant_N_per_m": {"Sc": 172, "Ni": 82, "Al": 122}, "rms_displacement_along_one_axis_at_298_K_Å": {"Sc": 0.077, "Ni": 0.095, "Al": 0.079}, "rms_displacement_along_one_axis_at_0_K_Å": {"Sc": 0.043, "Ni": 0.047, "Al": 0.05}}, "structure": {"cell": {"a": 6.007}, "sites": [["Sc", "4a", 0, 0, 0], ["Ni", "8c", 0.25, 0.25, 0.25], ["Al", "4b", 0.5, 0.5, 0.5]], "relaxed_in": "r²SCAN", "starting_structure": "a calculated one from the Materials Project"}, "ground_state": {"method": "r²SCAN", "program": "dft", "energy_above_hull_meV_per_atom": 0, "magnetic_order": "none"}, "notes_on_the_results": {"notes": ["The zone's boundary is listed only where a wave doubles the cell. The softest mode there has 85% of its kinetic energy on Ni and 15% on Sc, and moves the atoms mostly across the wavevector. Ni moves furthest."]}, "run_times": {"this_property": ["r²SCAN single point (4 atoms, 3,456 k-points): 14 s on 4 vCPUs (Intel Xeon).", "r²SCAN single point, 11 runs: from 31 s (8 atoms, 1,728 k-points) to 2.6 min (16 atoms, 864 k-points) on 16 vCPUs, summing to 15 min.", "phonopy, phonon spectrum and thermal properties from given force constants (4 atoms): 1 s on 4 vCPUs (AMD EPYC).", "phonopy, phonon density of states from given force constants (4 atoms): 2 s on 4 vCPUs (AMD EPYC).", "phonopy, phonon dispersion from given force constants (4 atoms): 1 s on 4 vCPUs (AMD EPYC).", "Together these used 4.0 vCPU-hours."]}}